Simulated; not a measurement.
{"formula": "Ba2Au3Zn6", "space_group": "P-62m", "property": "optical response and colour of a metal", "method": {"name": "r²SCAN", "program": "dft", "known_error": "In our tests on 21 metals, its reflectance near 633 nm missed the measured one by 4 percentage points in the median, but by 19 to 28 in copper, TiN and AuAl₂, and in an earlier test by 38 in VN."}, "notes": ["The spectrum is that of independent particles, without local fields or spin–orbit coupling. The free electrons' damping isn't calculated, but taken as 0.1 eV. The transitions between bands are smeared by 0.1 eV, and their lifetimes, which would smooth peaks and dips, are left out.", "A reflectance is a flat surface's at normal incidence, and the colour is that of its mirror reflection in daylight. They and ε are means over polarisations. The film is free-standing and has that mean ε, and the sunlight is AM1.5G. The sphere is far smaller than the wavelength, and a value for a range is a mean over photon energy.", "r²SCAN puts the filled d bands of Au too high, so any transitions from them begin too low, in a true metal by some tenths of an eV.", "The lowest plasmon is taken as the first energy at which ε₁ rises through zero with an ε₂ under 2, or under 5 if that zero is sharp. The strongest peak of energy loss can lie far higher. Over 8 eV ε₁ often grazes zero, so the plasmon can be many eV wide, and another zero could have counted. Its energy hasn't been tested against measurement."], "structure": {"cell": {"a": 8.05, "c": 4.342}, "sites": [["Ba", "2c", "1/3", "2/3", 0], ["Au", "3g", 0.3727, 0, 0.5], ["Zn", "3f", 0.1815, 0, 0], ["Zn", "3g", 0.7199, 0, 0.5]], "relaxed_in": "r²SCAN", "starting_structure": "a calculated one from the Alexandria database"}, "values": {"unscreened_plasma_energy_of_free_electrons_eV": 4.24, "least_unscreened_plasma_energy_over_polarisations_eV": 3.79, "polarisation_of_plasmon_and_onset": "along c", "lowest_plasmon_eV": 9.5, "interband_onset_eV": null, "reflectance_percent": {"450 nm": 63, "550 nm": 69, "633 nm": 69, "650 nm": 69}, "permittivity_at_633_nm": {"ε1": -13, "ε2": 18}, "interband_ε2": {"0.5 eV": 102, "0.75 eV": 63, "1 eV": 37, "1.25 eV": 22, "1.5 eV": 22, "2 eV": 17, "3 eV": 8.0, "5 eV": 4.8}, "plasmonic_quality_−ε1/ε2_at_633_nm": 0.73, "colour_CIELAB": {"L*": 86, "a*": -2, "b*": 5, "C*": 5}, "sunlight_absorbed_by_an_opaque_piece_percent": 29, "daylight_through_a_10_nm_film_percent": 27, "width_of_hyperbolic_range_eV": 0.0, "absorption_of_a_small_sphere_in_water_um2_per_um3": {"400 to 700 nm": 20, "700 to 1350 nm": 4.6}, "mean_interband_ε2_from_800_to_2500_nm": 45}, "ground_state": {"method": "r²SCAN", "program": "dft", "energy_above_hull_meV_per_atom": 85, "magnetic_order": "none"}, "notes_on_the_results": {"notes": ["The free electrons' plasma energy is 4.24 eV (3.8 across c and 5.0 along c). The plasmon is given for light polarised along c, where the crystal conducts best. That polarisation's ε₁ first rises through zero at 7.49 eV, but with an ε₂ of 2.1 that is too damped to count as a plasmon. With such a loss a zero counts only if its width is under a fifth of its energy, and this one's width is 2.39 eV. The lowest zero that is sharp, or has little loss, is the plasmon at 9.50 eV.", "Up to 8 eV, the mean ε₂ of the transitions between bands has a local peak of 4.8 at 5.0 eV. For light polarised along c, the ε₂ of the transitions between bands is already over 1 at 0.3 eV, the lowest energy that is looked at, so no onset is given. A clear window, in which it stays under 1 just above the plasmon, is looked for only where the plasmon lies under 5 eV.", "Between 0.5 and 5 eV, a small sphere of it in water absorbs with its most prominent peak at 3.84 eV, where its cross-section for each volume is 140 μm² per μm³ and ε is −3.4 + 2.7i for the polarisation that absorbs most. The sphere's plasmon needs ε₁ near −3.5 and a small ε₂.", "From 7.50 eV to 8 eV, the highest that is looked at, ε₁ is negative for one polarisation and positive for another. But to count as hyperbolic it has to be larger in size than ε₂ in both, and no such range is 0.05 eV wide. Within that stretch it comes nearest at 7.68 eV, where ε is −0.38 + 1.8i across c and 0.26 + 2.3i along c."]}, "run_times": {"this_property": ["r²SCAN single point with independent-particle optics (11 atoms, 360 k-points, 156 bands, k·p interpolation between the k-points): 2.1 min on 4 vCPUs (AMD EPYC)."]}}